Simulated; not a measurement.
{"what": "The passage of one In atom through monolayer 1H-MoTe₂ with no defect.", "series": ["Metals through monolayer 1H-MoTe₂ with no defect (the metal changes)", "In through openings in monolayer 1H-MoTe₂ (the opening changes)", "In through sheets with no defect (the sheet changes)"], "method": "Plane-wave PAW DFT in our DFT code, with a smooth cutoff about 450 eV, Gaussian smearing of 0.01 eV, a dipole correction and a search for lower electronic states at each minimum and top. Structures, and every value that names no other method, are from r²SCAN+rVV10 on Γ alone, at its own lattice constant. The values of HSE06+rVV10, rev-vdW-DF2, RPBE are single points at those structures, and not their own minima or saddles. HSE06's rVV10 has our DFT code's own fitted damping. RPBE has no dispersion. Each value under energies includes the change that r²SCAN+rVV10 gave on a Γ-centred 3×3 k-mesh. The periodic cell is neutral, with one guest, and the sheet free-standing, with no substrate, metal film or field. Energies are static, with no zero-point or thermal terms, and with collinear spin and no spin–orbit coupling.", "search": "The learned potential PET-MAD-S 1.6 proposed the structures: it dropped the atom on up to ten spots of each face (or of one, where they're alike) and put it at 16 random places in the sheet, all within 2.6 Å of the cell's middle, and relaxed 6 ways through, of which 2 had their minima relaxed in DFT. The minima and tops given here were then relaxed in r²SCAN+rVV10, with every atom free and the cell fixed, the tops by a climbing elastic band. The atom was also dropped on any of the usual sites that those lacked in r²SCAN+rVV10 itself. The path is the lowest over all those hops, which may be joined through copies by symmetry. Hops that looked far lower than the highest weren't climbed. No path was tried on which the atom stays behind in place of one of the sheet's, so a lower route may exist. The landings and the path were chosen on the coarser k-mesh. In choosing the deepest minimum, one more within 0.15 eV of the lowest was also compared on the finer one.", "lab_check": "The barriers are unchecked, as we found no measured one for a metal's passage through a known opening. Against related measurements, mostly on supported sheets or bulk crystals, r²SCAN+rVV10 missed two of our marks. Taking a top under the free atom's energy plus 0.3 eV as passable, it gave 4 of 5 reported outcomes (3 of them inferred with DFT's help), but not the only one that was blocked, Au at bilayer silica. For K on graphene it gave a binding 46% (0.46 eV) stronger, and a height just over 7% lower, than those on graphite, against marks of 25% and 7%. It met our marks on 6 bond lengths in graphene's holes (1.2% off on average; 4 are EXAFS fits of N-doped carbon powders) and on adatoms' sites and magnetism (5 of 6 right, but not Co's site).", "known_errors": "The search can miss a lower path or minimum. A second one, with other random starts and twice the effort, moved 5 of 58 random cases' barriers by over 0.1 eV: one down by 0.4 eV (53%), and four up by 8 to 14%. Another learned potential led DFT to a barrier over 0.1 eV lower in 2 of 27 (by 4 to 5%), and to such a deeper minimum in 1 of 28 (by 7% of its binding). Cells about twice as large moved 10 barriers by 0.05 eV on average (1.5% of their mean, but 45% of the smallest), and their binding energies by up to 7%, though the cases that depend most on the k-mesh weren't among them. In 4 cases VASP, on the same structures, differed by up to 0.02 eV in the barrier (at most 8%) and up to 0.13 eV in the binding energy (29% of that one).", "definitions": "A minimum counts if the guest has pulled none of the sheet's atoms from its place, or else only where no other was found. A landing is the lowest such one that an atom dropped from that side relaxed into, which can lie within the sheet, or at which the proposed paths stopped at over 2.3 Å from the middle on that side, if the way from there has the same top. A barrier is the path's top over that landing, so it leaves out the energy to get away again afterwards. The binding energy is the free atom's and the empty sheet's, less that of the deepest minimum that counts, which needn't lie on the path. A height is over the sheet's middle plane, as that lies about the atom. The solid metal is tetragonal In.", "empty_sheet": {"cell": "Mo21Te42", "unstrained_lattice_constant_A": 3.54, "faces_are_alike": true, "widest_straight_channel_radius_to_the_nuclei_A": 2.04, "cell_moment_muB": {"r²SCAN+rVV10": 0.0, "HSE06+rVV10": 0.0, "rev-vdW-DF2": 0.0, "RPBE": 0.0}, "highest_filled_and_lowest_empty_level_from_the_upper_vacuum_eV": {"r²SCAN+rVV10": [-5.07, -3.9], "HSE06+rVV10": [-5.31, -3.77]}}, "free_atom_moment_muB": {"r²SCAN+rVV10": 1.0, "HSE06+rVV10": 1.0, "rev-vdW-DF2": 1.0, "RPBE": 1.0}, "energies": {"barrier_from_above_eV": {"r²SCAN+rVV10": 2.99, "HSE06+rVV10": 2.58, "rev-vdW-DF2": 3.19, "RPBE": 3.34}, "binding_energy_eV": {"r²SCAN+rVV10": 1.27, "HSE06+rVV10": 1.45, "rev-vdW-DF2": 1.15, "RPBE": 0.6}, "top_over_the_free_atom_eV": {"r²SCAN+rVV10": 1.72, "HSE06+rVV10": 1.13, "rev-vdW-DF2": 2.04, "RPBE": 2.74}, "deepest_minimum_over_the_solid_metal_eV": {"r²SCAN+rVV10": 1.38}, "top_over_the_solid_metal_eV": {"r²SCAN+rVV10": 4.37}}, "agreement": {"barrier_from_above": "The 4 functionals span 0.76 eV (25% of r²SCAN+rVV10's value), and agree on the sign.", "binding_energy": "The 4 functionals span 0.85 eV (67% of r²SCAN+rVV10's value), and agree on the sign.", "top_over_the_free_atom": "The 4 functionals span 1.61 eV (94% of r²SCAN+rVV10's value), and agree on the sign."}, "rates": {"about": "log₁₀ of the passages a second of an atom at the upper landing, by Arrhenius's law with an assumed, and not calculated, attempt frequency of 10¹³ per second. It leaves out getting away on the far side, and the atom's leaving by easier ways.", "at_100_C": {"r²SCAN+rVV10": -27.4, "HSE06+rVV10": -21.8, "rev-vdW-DF2": -30.1, "RPBE": -32.1, "spread_in_decades": 10.3}, "at_400_C": {"r²SCAN+rVV10": -9.4, "HSE06+rVV10": -6.3, "rev-vdW-DF2": -10.9, "RPBE": -12.0, "spread_in_decades": 5.7}}, "landing_from_above": {"height_A": 4.1, "nearest_neighbours_A": {"Te": [3.14, 3.14, 3.14]}, "guest_hirshfeld_moment_muB": 0.03, "guest_bader_charge_e": 0.55, "largest_move_of_a_sheet_atom_A": 0.05, "cell_moment_muB": {"r²SCAN+rVV10": 1.0, "HSE06+rVV10": 1.0, "rev-vdW-DF2": 1.0, "RPBE": 1.0}, "highest_filled_and_lowest_empty_level_from_the_upper_vacuum_eV": {"r²SCAN+rVV10": [-3.75, -3.59], "HSE06+rVV10": [-4.0, -3.48]}}, "top_of_the_path": {"height_A": 2.32, "nearest_neighbours_A": {"Te": [2.67, 2.73, 2.73], "Mo": [3.05]}, "guest_hirshfeld_moment_muB": 0.2, "guest_bader_charge_e": 0.56, "sheet_bonds_opened": ["Mo–Te from 2.72 to 4.94 Å"], "sheet_bonds_made": ["Mo–Mo from 3.54 to 2.68 Å", "Mo–Te from 4.46 to 2.90 Å", "Mo–Te from 4.46 to 3.02 Å", "Mo–Mo from 3.54 to 2.68 Å"], "largest_move_of_a_sheet_atom_A": 1.49, "cell_moment_muB": {"r²SCAN+rVV10": 1.0, "HSE06+rVV10": 1.0, "rev-vdW-DF2": 1.0, "RPBE": 1.0}, "highest_filled_and_lowest_empty_level_from_the_upper_vacuum_eV": {"r²SCAN+rVV10": [-4.59, -4.15], "HSE06+rVV10": [-4.86, -4.05]}, "energy_of_bending_the_sheet_alone_eV": 4.01}, "path": {"about": "From above to below, in r²SCAN+rVV10, without the finer mesh. Energies count from the landing from above, and the images' include the smearing's entropy.", "steps": [{"minimum_eV": 0.0, "height_A": 4.1, "nearest_neighbours_A": {"Te": [3.14, 3.14, 3.14]}}, {"hop": "climbed", "top_eV": 2.98, "images_height_A": [4.1, 4.14, 4.1, 3.31, 2.32, 1.55, 0.86, 0.32, 0.0], "images_eV": [0.0, 1.21, 1.8, 2.25, 2.98, 2.8, 2.26, 1.68, 1.46], "images_cell_moment_muB": [1.0, 1.0, 1.0, 1.0, 1.0, 1.0, 1.0, 1.0, 1.0]}, {"minimum_eV": 1.46, "height_A": 0.0, "nearest_neighbours_A": {"Mo": [2.62, 2.8, 3.1], "Te": [2.73, 2.73, 2.99, 2.99]}}, {"hop": "a copy of another by symmetry", "top_eV": 2.98, "images_height_A": [-0.0, -0.32, -0.86, -1.55, -2.32, -3.31, -4.1, -4.14, -4.1], "images_eV": [1.46, 1.68, 2.26, 2.8, 2.98, 2.25, 1.8, 1.21, 0.0], "images_cell_moment_muB": [1.0, 1.0, 1.0, 1.0, 1.0, 1.0, 1.0, 1.0, 1.0]}, {"minimum_eV": 0.0, "height_A": -4.1, "nearest_neighbours_A": {"Te": [3.14, 3.14, 3.14]}}], "higher_paths_tops_eV": [3.21, 3.21]}, "structures": {"about": "Cartesian positions in Å, from r²SCAN+rVV10, of the guest and of 24 of the sheet's atoms about its way.", "cell": [[15.928, 3.065, 0.0], [-10.619, 12.261, 0.0], [0.0, 0.0, 18.0]], "empty": ["Mo 0.00 2.04 0.00", "Te 1.77 1.02 1.80", "Te 1.77 1.02 -1.80", "Te 0.00 4.09 1.80", "Te 0.00 4.09 -1.80", "Mo 5.31 -1.02 0.00", "Mo 3.54 2.04 0.00", "Te 5.31 1.02 1.80", "Te 5.31 1.02 -1.80", "Te -3.54 -2.04 1.80", "Te -3.54 -2.04 -1.80", "Mo 0.00 -4.09 0.00", "Te 1.77 -5.11 1.80", "Te 1.77 -5.11 -1.80", "Mo -1.77 -1.02 0.00", "Te 0.00 -2.04 1.80", "Te 0.00 -2.04 -1.80", "Mo -3.54 2.04 0.00", "Te -1.77 1.02 1.80", "Te -1.77 1.02 -1.80", "Mo 3.54 -4.09 0.00", "Mo 1.77 -1.02 0.00", "Te 3.54 -2.04 1.80", "Te 3.54 -2.04 -1.80"], "landing_from_above": ["In 1.77 -1.02 4.12", "Mo -0.05 2.06 0.01", "Te 1.77 1.07 1.77", "Te 1.77 1.03 -1.76", "Te -0.01 4.10 1.79", "Te -0.01 4.09 -1.80", "Mo 5.34 -0.99 0.01", "Mo 3.58 2.05 0.01", "Te 5.33 1.04 1.82", "Te 5.32 1.03 -1.80", "Te -3.56 -2.04 1.79", "Te -3.54 -2.04 -1.80", "Mo 0.01 -4.13 0.01", "Te 1.77 -5.14 1.82", "Te 1.77 -5.12 -1.81", "Mo -1.80 -0.99 0.01", "Te -0.04 -2.07 1.77", "Te 0.00 -2.05 -1.76", "Mo -3.54 2.05 0.00", "Te -1.79 1.04 1.82", "Te -1.78 1.03 -1.81", "Mo 3.53 -4.13 0.01", "Mo 1.77 -1.02 0.03", "Te 3.58 -2.07 1.77", "Te 3.54 -2.05 -1.76"], "top_of_the_path": ["In 1.77 -0.81 2.57", "Mo -0.05 2.18 0.26", "Te 1.77 1.85 2.36", "Te 1.77 0.50 -0.88", "Te -0.10 4.33 1.90", "Te 0.05 4.00 -1.74", "Mo 5.56 -1.01 0.01", "Mo 3.58 2.21 0.25", "Te 5.38 1.04 1.87", "Te 5.19 1.08 -1.69", "Te -3.74 -2.08 1.80", "Te -3.64 -2.03 -1.89", "Mo -0.30 -4.19 -0.08", "Te 1.79 -4.92 1.63", "Te 1.78 -4.92 -1.78", "Mo -2.03 -1.03 0.01", "Te -0.45 -2.23 1.87", "Te -0.19 -2.05 -1.78", "Mo -3.54 2.04 -0.01", "Te -1.87 1.01 1.88", "Te -1.67 1.05 -1.69", "Mo 3.86 -4.18 -0.09", "Mo 1.77 -2.51 0.03", "Te 3.99 -2.23 1.86", "Te 3.73 -2.04 -1.79"]}, "run_times": ["relaxation with r²SCAN+rVV10 in our DFT code (3 atoms): 9 s on 8 vCPUs (AMD EPYC).", "starting structures, relaxed by the learned potential PET-MAD-S 1.6 (63 atoms): 33 s on 4 vCPUs (AMD EPYC).", "r²SCAN+rVV10 relaxations in our DFT code, with searches for lower electronic states, 13 runs (63 to 64 atoms): 117 to 997 s each on 16 vCPUs (AMD EPYC, Intel Xeon).", "a search for resting places and paths, by the learned potential PET-MAD-S 1.6 (64 atoms): 1,128 s on 8 vCPUs (AMD EPYC).", "r²SCAN+rVV10 climbing elastic band in our DFT code, with a search for lower electronic states at its top, 6 runs (64 atoms): 2,254 to 3,486 s each on 16 vCPUs (AMD EPYC, Intel Xeon).", "single points in our DFT code, with searches for lower electronic states, by r²SCAN+rVV10, rev-vdW-DF2, RPBE, 5 runs (1 to 64 atoms): 237 to 2,252 s each on 16 vCPUs (AMD EPYC, AMD EPYC 9755).", "HSE06+rVV10 single point in our DFT code, started from r²SCAN+rVV10's, with searches for lower electronic states, 3 runs (63 to 64 atoms): 39 to 78 s each on one H200.", "single points in our DFT code, with searches for lower electronic states, by r²SCAN+rVV10 (63 atoms): 477 s on 16 vCPUs (AMD EPYC).", "HSE06+rVV10 single point in our DFT code, started from r²SCAN+rVV10's, with searches for lower electronic states (1 atoms): 30 s on one H100.", "r²SCAN+rVV10 relaxation of the solid metal in our DFT code (1 atoms): 17 s on 8 vCPUs (AMD EPYC)."]}